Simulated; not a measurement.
{"formula": "Ba5Y", "space_group": "P4/mmm", "property": "Bader charges", "method": {"name": "r²SCAN, with Bader's analysis of the density", "program": "our DFT code", "known_error": "In our tests on over 100 crystals, our DFT code's and VASP's mean charges of an element differed by 0.01 e in the median, and by about 0.3 e at most, in perchlorates, where our DFT code's match a calculation with all the electrons."}, "notes": ["Sites are numbered by element in the order of the structure's list, and are given only where an element's atoms differ by 0.05 e or more.", "A range is over the atoms of one site, which the magnetic order or its distortion makes unlike.", "A Bader charge is not an oxidation state: in a salt it's usually smaller, and in an alloy it also counts how the atoms share the space.", "Our own script averages the atoms' charges, and gives any maximum of the density on a bond between two like atoms of a non-metal or metalloid to those atoms.", "Electrons between the atoms, as in an electride, count as an atom's unless the density has a maximum there.", "The remaining notes are on the crystal's structure and ground state.", "r²SCAN can give a metal moments that are too large, or that the real one lacks, and can choose the wrong order."], "caution": "The crystal's structure or ground state is in some doubt; see the notes after the results.", "values": {"mean_charges_e": {"Ba": 0.2, "Y": -0.98}, "charges_of_unlike_sites_e": {"Ba1": 0.04, "Ba2": {"from": 0.49, "to": 0.54}, "Ba3": -0.04}, "mean_basin_volumes_Å3": {"Ba": 58.7, "Y": 64.2}}, "structure": {"cell": {"a": 4.32, "c": 19.178}, "sites": [["Ba", "1a", 0, 0, 0], ["Ba", "2g", 0, 0, 0.3677], ["Ba", "2h", 0.5, 0.5, 0.1826], ["Y", "1d", 0.5, 0.5, 0.5]], "relaxed_in": "r²SCAN", "starting_structure": "a calculated one from the Alexandria database"}, "ground_state": {"method": "r²SCAN", "program": "our DFT code", "energy_above_hull_meV_per_atom": 114, "magnetic_order": "ferromagnetic", "kind_of_order_is_decided_in_this_method": false}, "notes_on_the_results": {"notes": ["The remaining notes are on the crystal's structure and ground state.", "The magnetic order is undecided, since the lowest states are too close to rank with confidence.", "A distortion to a lower symmetry shifts atoms by up to 0.08 Å, which is averaged out in the structure that is given."]}, "run_times": {"this_property": ["Our DFT code, r²SCAN single point with Bader charges, with its SCF unconverged (24 atoms, 121 k-points, spin-polarised): 14 min on 16 vCPUs (Intel Xeon).", "Our DFT code, r²SCAN single point with Bader charges (24 atoms, 121 k-points, spin-polarised): 34 min on 32 vCPUs (Intel Xeon).", "Together these used 22 vCPU-hours."]}}